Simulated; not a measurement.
{"material": "amorphous Si₆₆Al₃₄ oxynitride with 64% N", "family": "silicate glasses and oxynitrides", "design": {"base": "Si", "second": "Al", "second_percent": 34, "third": null, "third_percent": 0, "fourth": null, "fourth_percent": 0, "nitrogen": 64}, "nominal_atomic_percent": {"Al": 14.25, "N": 37.18, "O": 20.91, "Si": 27.66}, "method": "The learned potential PET-MAD-S 1.6 cooled 6 melts of about 99 atoms (starting temperature 3700 to 4300 K) at 81 to 95 K/ps, with its pressure corrected to DFT's, to 45% of their starting temperature, and then to 300 K in a few ps. r²SCAN+rVV10 then relaxed each glass's atoms and volume at 0 K. Springs kept the hot anions from pairing. So fast a quench leaves more disorder than a real glass has, and the composition may really crystallise or unmix. VASP then calculated the cells in r²SCAN+rVV10 at one k-point, without spin. A cell counts as relaxed if no force is over 0.15 eV/Å. A learned potential proposes how the ions follow a strain or a field, and directions in which it slides are pinned. That can leave one cell's modulus a fifth too high. The moduli are Voigt's averages, an upper bound. Neighbours are counted within 1.32 times the cation's usual distance to its three nearest anions, and their means are over the cations. The mean bond length averages each kind of bond's median. The formation energy is from the elements' crystals and molecules, whose runs had their own cutoff and k-meshes, with no correction. The electrons' responses are plain r²SCAN's. The spectrum is of independent electrons on a finer mesh, with the empty bands raised by HSE06's shift. Tauc's line is fitted where α is 30,000 to 200,000 per cm, and no gap is given where it ends well below the cells' lowest transitions. The index is at 633 nm, from ε∞ in a finite field, with that spectrum's dispersion.", "check_against_measurements": {"summary": "Against measurements on dense films and bulk glasses of oxides and oxynitrides, this method's mean error, and its root-mean-square error in a change, were: density 1% low and 5% (45 cases); Young's modulus 18% low and 21% (29 cases); index 1% high and 3% (34 cases); dielectric constant κ 3% low and 37% (76 cases); Tauc gap 13% low and 23% (31 cases, and 1 with no value). Over amorphous materials of all sorts, they were 1% high and 2% for 50 bond lengths, and 1% high and 13% for 53 coordination numbers. No formation energy or thermal conductivity was compared.", "properties": {"density": {"bar": "met", "least_change_taken_as_resolved": "12%"}, "Young's modulus": {"bar": "missed, with an error in a change of 21% (23% among films), against a bar of 11% and 64% for predicting no change", "least_change_taken_as_resolved": "26%"}, "refractive index": {"bar": "missed, with an error in a change of 4.1% among films, against a bar of 3.5% and 19% for predicting no change", "least_change_taken_as_resolved": "7%"}, "dielectric constant κ": {"bar": "missed, with an error in a change of 37% (45% among films), against a bar of 15% and 90% for predicting no change", "least_change_taken_as_resolved": "45%"}, "Tauc gap": {"bar": "missed, with an error in a change of 23%, against a bar of 9% and 39% for predicting no change", "least_change_taken_as_resolved": "26%"}, "mean bond length": {"bar": "missed, with an error in a change of 2.7% among films, against a bar of 2% and 22% for predicting no change", "least_change_taken_as_resolved": "4%"}, "mean coordination number": {"bar": "missed, with an error in a change of 13% (15% among films), against a bar of 10% and 69% for predicting no change", "least_change_taken_as_resolved": "17%"}}}, "density_g_per_cm3": {"mean": 2.965, "standard_error": 0.02, "cells": 6}, "youngs_modulus_gpa": {"mean": 196.809, "standard_error": 4.573, "cells": 6}, "refractive_index": {"mean": 1.887, "standard_error": 0.005, "cells": 4}, "static_dielectric_constant": {"mean": 8.352, "standard_error": 0.276, "cells": 4}, "tauc_gap_ev": {"mean": 5.031, "standard_error": 0.101, "cells": 4}, "mean_coordination": {"mean": 4.081, "standard_error": 0.033, "cells": 6}, "mean_bond_length_angstrom": {"mean": 1.762, "standard_error": 0.002, "cells": 6}, "formation_energy_ev_per_atom": {"mean": -1.762, "standard_error": 0.012, "cells": 6}, "reuss_lower_bound_on_youngs_modulus_gpa": 188.394, "neighbours": {"Al": {"N": {"number": 2.81, "median_distance_angstrom": 1.881}, "O": {"number": 1.381, "median_distance_angstrom": 1.833}}, "N": {"Al": {"number": 1.073, "median_distance_angstrom": 1.881}, "Si": {"number": 2.136, "median_distance_angstrom": 1.73}}, "O": {"Al": {"number": 0.935, "median_distance_angstrom": 1.833}, "Si": {"number": 1.532, "median_distance_angstrom": 1.653}}, "Si": {"N": {"number": 2.866, "median_distance_angstrom": 1.73}, "O": {"number": 1.159, "median_distance_angstrom": 1.653}}}, "spectrum": {"note": "Near and below the gap it includes the defect states that so fast a quench leaves.", "photon_energy_ev": [4.0, 4.5, 5.0, 5.5, 6.0, 6.5, 7.0, 7.5, 8.0], "epsilon_2": [0.003, 0.009, 0.058, 0.165, 0.367, 0.756, 1.247, 1.842, 2.33]}, "notes_on_the_results": {"remarks": ["HSE06's highest filled and lowest empty levels at Γ, which may be a defect's, lie 4.31, 4.23, 4.68, 4.02 eV apart in the cells. It puts the six levels on each side of the gap 0.91 eV further apart, on average, than r²SCAN does.", "Tauc's line is fitted to the cells' mean r²SCAN spectrum of independent electrons, raised by that much, where α is 30,000 to 200,000 cm⁻¹. α first reaches 10,000 cm⁻¹ at 5.25 eV and 100,000 cm⁻¹ at 6.45 eV.", "The cells' own indices are 1.873, 1.895, 1.888, 1.891, and those cells' mean density is 2.969 g/cm³."]}, "run_times": ["melt and quench on the learned potential PET-MAD-S 1.6 (with VASP's single points, to correct its pressure), 6 runs (98 to 100 atoms): 5,438 to 6,387 s each on 4 vCPUs (AMD EPYC).", "r²SCAN+rVV10 relaxation in VASP, 6 runs (98 to 100 atoms): 139 to 408 s each on 16 vCPUs (AMD EPYC, Intel Xeon).", "r²SCAN response to a field in VASP, 4 runs (98 to 100 atoms): 395 to 969 s each on 16 vCPUs (AMD EPYC, Intel Xeon).", "r²SCAN+rVV10 force constants in VASP, 4 runs (98 to 100 atoms): 364 to 588 s each on 16 vCPUs (AMD EPYC, Intel Xeon).", "r²SCAN+rVV10 elastic constants in VASP, 6 runs (98 to 100 atoms): 412 to 1,019 s each on 16 vCPUs (AMD EPYC, Intel Xeon).", "HSE06 levels in VASP, 4 runs (98 to 100 atoms): 69 to 143 s each on 16 vCPUs (AMD EPYC, Intel Xeon).", "r²SCAN optical spectrum in VASP, 4 runs (98 to 100 atoms): 254 to 533 s each on 16 vCPUs (AMD EPYC, Intel Xeon)."]}